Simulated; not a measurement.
{"formula": "W2MoTe2Se2S2", "space_group": "P3m1", "property": "effective masses", "method": {"name": "r²SCAN+rVV10 without spin–orbit coupling or phonons, as the bare bands' conductivity masses, averaged over each edge's carriers at 300 K", "program": "The DFT code and BoltzTraP2 26.3.1", "known_error": "Our tests don't cover masses that fail their checks, or that are from a gap under 0.1 eV."}, "notes": ["Carrier masses, by BoltzTraP2 on the DFT code's bands in r²SCAN+rVV10 without spin–orbit coupling, whose gap is 0.06 eV. They are averaged over the carriers in all of a band edge's valleys at 300 K, with one relaxation time. The figures in these notes are only a guide, and aren't given as values.", "Values are capped at 50 mₑ. A heavier mass is only rough, and the interpolation's noise can make it far too light."], "caution": "Some of these results are doubtful; see the notes after them.", "structure": {"cell": {"a": 3.325, "c": 20.579}, "sites": [["W", "1a", 0, 0, 0], ["W", "1a", 0, 0, 0.3564], ["Mo", "1b", "1/3", "2/3", 0.664], ["Te", "1b", "1/3", "2/3", 0.0917], ["Te", "1b", "1/3", "2/3", 0.9082], ["Se", "1a", 0, 0, 0.5838], ["Se", "1a", 0, 0, 0.7443], ["S", "1b", "1/3", "2/3", 0.2829], ["S", "1b", "1/3", "2/3", 0.43]], "relaxed_in": "r²SCAN+rVV10", "starting_structure": "a calculated one from the Alexandria database"}, "values": {"electron_mass_mₑ": null, "hole_mass_mₑ": null}, "ground_state": {"method": "r²SCAN+rVV10", "program": "dft", "energy_above_hull_meV_per_atom": 97, "magnetic_order": "none"}, "notes_on_the_results": {"notes": ["Electrons, whose edge lies at K: 0.28 mₑ in the ab plane and over 100000 along c, with a harmonic mean of 0.42. Their density-of-states mass, with all bands and valleys, is 1.08 mₑ. At the edge's own wavevector, the next band lies 0.64 eV higher. Among the states within 0.1 eV of the edge, that vertical distance falls to about 0.60 eV.", "Holes, whose edge lies at L: 0.51 mₑ in the ab plane and over 53000 along c, with a harmonic mean of 0.76. Their density-of-states mass, with all bands and valleys, is 3.25 mₑ. At the edge's own wavevector, the next band lies 1.28 eV lower. Among the states within 0.1 eV of the edge, that vertical distance falls to about 0.73 eV.", "With a gap under 0.1 eV the masses are unsure, since a slight error in the levels could close it, or change a light mass greatly.", "The remaining notes are on the crystal's structure and ground state.", "Another structure of this formula, one from the Materials Project in space group P3m1 too but with its atoms arranged differently, lies 10 meV per atom below the crystal.", "In r²SCAN+rVV10, a gap as narrow as this crystal's is often half the real one, or less.", "Spin–orbit coupling takes the ground state's density of states at the Fermi level from 0.00 to 0.04 per eV per atom."]}, "run_times": {"this_property": ["r²SCAN+rVV10 single point with band energies, 2 runs (9 atoms, 288 k-points): 22 s (bands at 2 k-points) and 31 s (bands at 40 k-points) on 4 vCPUs (AMD EPYC).", "r²SCAN+rVV10 single point with band energies, 5 runs (9 atoms, 288 k-points): from 15 s (bands at 162 k-points) to 28 s (bands at 320 k-points) on 16 vCPUs (AMD EPYC), summing to 98 s.", "BoltzTraP2, band interpolation and Boltzmann transport (9 atoms, 4 bands, 595 irreducible k-points): 30 s on 4 vCPUs (AMD EPYC).", "Together these used 32 vCPU-minutes."]}}